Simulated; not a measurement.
{"formula": "Ba(BF4)2", "space_group": "R-3m", "property": "spin–orbit splittings at the band edges", "method": {"name": "r²SCAN with spin–orbit coupling", "program": "dft", "known_error": "In our tests on 11 semiconductors with no atom heavier than tellurium, r²SCAN's split-off energies were typically 5% under the measured ones (in Carrier and Wei, arXiv:cond-mat/0403409), while its gaps are usually too narrow, and its spin splittings have had only one test against measurement (Sakano et al., arXiv:1205.3005)."}, "notes": ["The bands, and so the gap, were made self-consistent with spin–orbit coupling, with no atom moved.", "The crystal has an inversion, which with time reversal keeps every level twofold, so no band's spins are split.", "Coordinates of k are in the reciprocal axes of the conventional cell.", "The remaining notes are on the crystal's structure and ground state.", "The gap of a halide in r²SCAN is typically 25 to 35% too narrow, by our tests."], "caution": "The crystal's structure or ground state is in some doubt; see the notes after the results.", "structure": {"cell": {"a": 5.208, "c": 17.874}, "sites": [["Ba", "3a", 0, 0, 0], ["B", "6c", 0, 0, 0.2298], ["F", "6c", 0, 0, 0.1525], ["F", "18h", 0.1456, 0.8544, 0.2581]], "relaxed_in": "r²SCAN", "starting_structure": "a calculated one from the Alexandria database"}, "values": {"r²SCAN_gap_without_the_coupling_eV": 9.59, "r²SCAN_gap_with_the_coupling_eV": 9.6, "valence_top_at": "zone-boundary point k = (0.5, 0, 0.5)", "conduction_bottom_at": "Γ", "valence_spin_splitting_meV": 0, "valence_spin_splitting_coefficient_α_eV_Å": 0, "conduction_spin_splitting_meV": 0, "conduction_spin_splitting_coefficient_α_eV_Å": 0}, "ground_state": {"method": "r²SCAN", "program": "dft", "energy_above_hull_meV_per_atom": 14, "magnetic_order": "none"}, "notes_on_the_results": {"notes": ["Without the coupling, neither edge is a threefold level that lies clear of the other bands, so no split-off energy is given.", "The remaining notes are on the crystal's structure and ground state.", "The crystal's relaxation began in space group C2/m with 11 atoms in the primitive cell, and ended within 0.03 Å of the higher symmetry of space group R-3m.", "The crystal lies 14 meV per atom above another structure of this formula, a measured one (COD 2016138) in space group C2/m."]}, "run_times": {"this_property": ["r²SCAN+SOC single point with band energies (11 atoms, 75 k-points, with a search for the band edges over many further k-points): 12 s on 16 vCPUs (AMD EPYC)."]}}